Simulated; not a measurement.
{"series": "Scattering at the faces of NiAl (CsCl type), with a thin quenched layer of SiO2 with about 4 more O atoms on each nm²", "what_changes": "the face", "about": "These values are gathered from the members' own records, and the series may have further members that aren't given here. A pair of members is compared in the methods that have both. The methods disagree on it if two put it in opposite orders, each by more than any stated margin, and it's otherwise too close to tell if one is within that margin. Signs are counted likewise. A percentage is null where the mean size is within the margin. Agreement between methods doesn't show that they're right.", "quantities": [{"quantity": "drift_lost", "methods_and_checks": ["Plane-wave PAW DFT in the DFT code gave the probabilities with which the face reflects each Bloch state at the Fermi level of a half-infinite crystal into each other one. Boltzmann's equation then gave what that costs a current along the face, with the crystal's own band velocities and one mean free path for all states. Nothing is fitted. Structures were relaxed in r²SCAN (with rVV10 under a sheet), in cells about 1 nm wide, but for steps and ordered layers. A learned potential first relaxed any defects and roughness, and annealed or melted any cover that was laid at random, which may have ordered. All methods share those structures. Faces and their endings were chosen by their geometry, and not by their energies. drift_lost is 0 for a face that keeps every electron's velocity along it, and 1 for a diffuse one, and it passes 1 where electrons are turned back. One minus it is the specularity that gives a thick film the same resistivity under Fuchs' boundary condition on this crystal's own Fermi surface. That isn't the one that the free-electron formula would fit, nor the share that keeps its wavevector. The added resistivity times the thickness is for one such face on a film that is much thicker than the mean free path, and doesn't depend on that path. Both are means over the current's directions in the face, unless one is named. A point defect's cross-section is the rise in drift_lost over the flat bare face's, times the area for each defect. The atoms are frozen. Left out are roughness on scales beyond the cell, any conduction by surface states or by a covering layer itself, collisions while an electron lingers at the face, and a thin film's own quantised bands. This method missed its lab check. The main method differed from 14 measured rises in resistivity of thin single-crystal films, of 6 elemental metals, by a factor of 1.8 on average (all too low), with a guessed roughness or cover and the other face diffuse. In the one magnet it was over fourfold too low. It differed from 12 measured effects of covering or roughening a face by a factor of 2.0 on average, and on differences between one metal's covers did hardly better than predicting none. Nearly all of those measurements are from one laboratory. No compound has a firm check. Earlier calculations of scattering at faces missed too. For adsorbates in eight small cells, a cutoff of 570 eV, a thicker slab and a denser self-consistent mesh each moved drift_lost by at most 1.5%, four times the summed k-points by at most 3% (but one bare face's by 7%), and a deeper and finer relaxation by at most 6%. Cells 1.5 times as wide moved it by at most 3% for four rough faces and by +13% for an oxidised one, and raised four lone adsorbates' cross-sections by 0 to 23%. A smearing of 0.2 eV can itself change a face's reflections. Quantum wave packets, in tight-binding models fitted to DFT, were run on wide unrelaxed films 4 to 10 nm thick, with a lifetime of 15 fs. Their rise over the bulk's resistivity was the following multiple of this model's for the same finite film: 1.07 to 1.4 for rough Cu(111) and Cu(100), 1.4 to 1.6 for rough Rh(111), 1.6 to 2.4 for rough Mo(100), 0.8 to 0.9 for flat Cu(111), 1.2 to 1.3 for flat Rh(111), and 1.6 to 1.9 for flat Mo(100). On flat Cu(100) they gave a rise of 2 to 4%, where this model gives under 0.5%."], "members": [{"member": "NiAl(100), ending in Al"}, {"member": "NiAl(110)", "r²SCAN": 0.798, "PBEsol": 0.777, "LAK": 0.802}]}, {"quantity": "one face's added resistivity times the film's thickness, in µΩ cm nm", "methods_and_checks": ["Plane-wave PAW DFT in the DFT code gave the probabilities with which the face reflects each Bloch state at the Fermi level of a half-infinite crystal into each other one. Boltzmann's equation then gave what that costs a current along the face, with the crystal's own band velocities and one mean free path for all states. Nothing is fitted. Structures were relaxed in r²SCAN (with rVV10 under a sheet), in cells about 1 nm wide, but for steps and ordered layers. A learned potential first relaxed any defects and roughness, and annealed or melted any cover that was laid at random, which may have ordered. All methods share those structures. Faces and their endings were chosen by their geometry, and not by their energies. drift_lost is 0 for a face that keeps every electron's velocity along it, and 1 for a diffuse one, and it passes 1 where electrons are turned back. One minus it is the specularity that gives a thick film the same resistivity under Fuchs' boundary condition on this crystal's own Fermi surface. That isn't the one that the free-electron formula would fit, nor the share that keeps its wavevector. The added resistivity times the thickness is for one such face on a film that is much thicker than the mean free path, and doesn't depend on that path. Both are means over the current's directions in the face, unless one is named. A point defect's cross-section is the rise in drift_lost over the flat bare face's, times the area for each defect. The atoms are frozen. Left out are roughness on scales beyond the cell, any conduction by surface states or by a covering layer itself, collisions while an electron lingers at the face, and a thin film's own quantised bands. This method missed its lab check. The main method differed from 14 measured rises in resistivity of thin single-crystal films, of 6 elemental metals, by a factor of 1.8 on average (all too low), with a guessed roughness or cover and the other face diffuse. In the one magnet it was over fourfold too low. It differed from 12 measured effects of covering or roughening a face by a factor of 2.0 on average, and on differences between one metal's covers did hardly better than predicting none. Nearly all of those measurements are from one laboratory. No compound has a firm check. Earlier calculations of scattering at faces missed too. For adsorbates in eight small cells, a cutoff of 570 eV, a thicker slab and a denser self-consistent mesh each moved drift_lost by at most 1.5%, four times the summed k-points by at most 3% (but one bare face's by 7%), and a deeper and finer relaxation by at most 6%. Cells 1.5 times as wide moved it by at most 3% for four rough faces and by +13% for an oxidised one, and raised four lone adsorbates' cross-sections by 0 to 23%. A smearing of 0.2 eV can itself change a face's reflections. Quantum wave packets, in tight-binding models fitted to DFT, were run on wide unrelaxed films 4 to 10 nm thick, with a lifetime of 15 fs. Their rise over the bulk's resistivity was the following multiple of this model's for the same finite film: 1.07 to 1.4 for rough Cu(111) and Cu(100), 1.4 to 1.6 for rough Rh(111), 1.6 to 2.4 for rough Mo(100), 0.8 to 0.9 for flat Cu(111), 1.2 to 1.3 for flat Rh(111), and 1.6 to 1.9 for flat Mo(100). On flat Cu(100) they gave a rise of 2 to 4%, where this model gives under 0.5%."], "members": [{"member": "NiAl(100), ending in Al"}, {"member": "NiAl(110)", "r²SCAN": 11.05, "PBEsol": 10.7, "LAK": 11.16}]}]}